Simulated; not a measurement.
{"formula": "ScRh2Si3", "space_group": "I4/mmm", "property": "plasma frequency and Fermi velocity", "method": {"name": "r²SCAN", "program": "The DFT code and BoltzTraP2 26.3.1", "known_error": "In our tests on 28 metals, its plasma frequencies missed the measured ones by 13% in the median and were mostly too high, most of all in the magnets Fe and FeSn, at 1.7 and 2.6 times the measured."}, "notes": ["BoltzTraP2 interpolated the bands from 119 irreducible k-points. The sums over the Fermi surface are at 300 K, without spin–orbit coupling. The plasma frequency is Drude's, unscreened. All electrons are taken to have one mean free path λ, which isn't calculated. Correlations that make electrons heavier are left out."], "structure": {"cell": {"a": 3.999, "c": 23.865}, "sites": [["Sc", "4e", 0, 0, 0.1472], ["Rh", "4d", 0, 0.5, 0.25], ["Rh", "4e", 0, 0, 0.4004], ["Si", "4e", 0, 0, 0.3036], ["Si", "8g", 0, 0.5, 0.0491]], "relaxed_in": "r²SCAN", "starting_structure": "a calculated one from the Alexandria database"}, "values": {"plasma_frequency_eV": 3.19, "rms_fermi_velocity_1e5_m_per_s": 4.13, "resistivity_times_mean_free_path_1e-16_ohm_m2": 21.8, "lowest_plasma_frequency_eV": 1.48, "highest_plasma_frequency_eV": 3.76, "resistivity_times_mean_free_path_along_best_axis_1e-16_ohm_m2": 16.0, "resistivity_times_mean_free_path_along_worst_axis_1e-16_ohm_m2": 79.0}, "ground_state": {"method": "r²SCAN", "program": "dft", "energy_above_hull_meV_per_atom": 75, "magnetic_order": "none"}, "notes_on_the_results": {"notes": ["The plasma frequency is 3.76 eV in the ab plane and 1.48 along c, with a root mean square of 3.19. On their own k-mesh, these sums have 0.36 states per eV and atom at the Fermi level.", "The resistivity times λ is 16.0 × 10⁻¹⁶ Ω m² in the ab plane and 79.0 along c, with a harmonic mean of 21.8."]}, "run_times": {"this_property": ["r²SCAN single point with band energies (12 atoms, 256 k-points, bands at 51 k-points): 18 s on 4 vCPUs (Intel Xeon).", "r²SCAN single point with band energies, 2 runs (12 atoms, 256 k-points): 10 s (bands at 119 k-points) and 24 s (bands at 320 k-points) on 16 vCPUs (Intel Xeon).", "BoltzTraP2, band interpolation and Boltzmann transport, 2 runs (12 atoms, 9 bands): 3 s (51 irreducible k-points) and 3 s (119 irreducible k-points) on 4 vCPUs (Intel Xeon).", "Together these used 11 vCPU-minutes."]}}